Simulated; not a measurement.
{"formula": "Li3MnPtO6", "space_group": "C2", "property": "magnetic ground state among collinear orders", "method": {"name": "r²SCAN", "program": "dft", "known_error": "On insulators without a U in our tests, it told rightly whether a magnet has a net moment or is an antiferromagnet in 124 of 135, missed measured ordered moments by 0.4 μB on average, and gave an order to 9 of 22 that really have none. Its competing phases and elements may have used any of our builds. Put on one zero, their energies agreed within 0.13 meV per atom in nine of ten, but about one magnetic run in fifty ended in another state."}, "notes": ["The moments are spins alone, and a site's is that within a sphere whose radius is about 0.4 of its atom's shortest bond.", "A label such as O1 counts that element's sites, in the structure's order.", "The values with spin–orbit coupling rest on a further run, with no atom moved and the spins started along c. All the others leave it out.", "With spin–orbit coupling a gap in r²SCAN is usually too narrow, so it needn't be nearer the real one than the gap without."], "caution": "Some of these results are doubtful; see the notes after them.", "values": {"magnetic_order": "antiferromagnetic", "kind_of_order_is_decided_in_this_method": true, "net_moment_μB_per_formula_unit": 0.0, "site_moments_μB": {"Mn": [2.45, -2.45], "Pt": [0.26, -0.26], "O1": [0.05, -0.05], "O2": [0.04, -0.04], "O3": [0.21, -0.21]}, "with_spin_orbit": {"sizes_of_spin_moments_μB": {"Mn": 2.46, "Pt": 0.22, "O": {"from": 0.03, "to": 0.17}}}, "without_it_on_the_same_k_points": {"sizes_of_spin_moments_μB": {"Mn": 2.45, "Pt": 0.26, "O": {"from": 0.04, "to": 0.2}}}, "list_of_orders": [{"order": "the ground state's order (spins opposed in 2/3 of the Mn–Mn pairs at 5.04 Å, all at 5.11 Å and all at 5.87 Å)", "energy_meV_per_magnetic_atom": -27}, {"order": "spins opposed in 2/3 of the Mn–Mn pairs at 5.04 Å, none at 5.11 Å and none at 5.87 Å", "energy_meV_per_magnetic_atom": -23}, {"order": "spins opposed in none of the Mn–Mn pairs at 5.04 Å, all at 5.11 Å and all at 5.87 Å", "energy_meV_per_magnetic_atom": -3.4}, {"order": "spins opposed in 2/3 of the Mn–Mn pairs at 5.04 Å, none at 5.11 Å and all at 5.87 Å", "energy_meV_per_magnetic_atom": -3.0}, {"order": "parallel spins", "energy_meV_per_magnetic_atom": 0}]}, "structure": {"cell": {"a": 5.032, "b": 8.742, "c": 5.112, "beta": 109.42}, "sites": [["Li", "2a", 0, 0, 0], ["Li", "2a", 0, 0.3247, 0], ["Li", "2b", 0, 0.8357, 0.5], ["Mn", "2b", 0, 0.1824, 0.5], ["Pt", "2b", 0, 0.5149, 0.5], ["O", "4c", 0.2162, 0.3441, 0.7267], ["O", "4c", 0.2317, 0.1746, 0.2784], ["O", "4c", 0.2344, 0.0233, 0.7086]], "relaxed_in": "r²SCAN", "starting_structure": "a calculated one from the Open Quantum Materials Database"}, "ground_state": {"method": "r²SCAN", "program": "dft", "energy_above_hull_meV_per_atom": 82}, "notes_on_the_results": {"notes": ["By their coarse meshes of k-points, the list's energies can be several meV off.", "Spins are opposed in 2/3 of the Mn–Mn pairs at 5.04 Å and in all at 5.11 Å.", "This is the lowest state found from 17 collinear starts. The list's distances and energies, per Mn, are from rougher runs with fewer k-points, on the structure relaxed from parallel spins. With the two compared states relaxed and with the full k-points, this state lies 28 meV per Mn below the state whose large Mn spins are parallel. The list leaves out further states, from +7.1 up.", "Without a U, the gap in r²SCAN of a compound with moments on an open d shell can be several times too narrow."]}}